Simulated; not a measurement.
{"material": "amorphous ZrO₂", "defect": "Br in place of O", "method": "These results are calculated by density functional theory, in the hybrid HSE06 unless a key names another functional. The film is modelled by 6 periodic cells, with no surface, which were chosen from 12 for a low energy and a wide gap. First the learned potential PET-MAD-S 1.6 quenched them from the melt at about 70 K/ps, with springs to keep hot anions from pairing. r²SCAN then aged each by keeping whichever of over 100 local disturbances lowered it, and r²SCAN+rVV10 relaxed it to zero stress. Plain r²SCAN then relaxed its atoms once more. Each site is a random O atom of a cell. The film only relaxes about the defect, and isn't melted or annealed with it, so an impurity that was there during growth may be bonded otherwise. Our plane-wave PAW DFT code relaxed each charge at fixed volume and spin, first in r²SCAN (500 eV) from distorted starts and from the neighbouring charges' structures, and then in HSE06 (450 eV) from the best of those, at Γ. Spin–orbit coupling and zero-point motion are left out. Charged cells have Kumagai and Oba's correction, and vertical levels that of Gake et al., both in our own code, with the film's dielectric constants from perturbation theory in r²SCAN, at Γ in one to three of its cells.", "known_error": "In our tests, mostly on vacancies, H and main-group guests in oxides and nitrides, a site's thermodynamic level in HSE06 moved by 0.05 eV in VASP at the same structures (root mean square), by 0.2 in a cell four times as large, and by 0.2 with 60% more starts, which moved a mean of six sites by 0.1. Most hardly moved, and a few by 1 eV or more. Those starts moved HSE06's vertical levels by 0.4 eV, and formation energies in both HSE06 and r²SCAN by 0.2, apart from two sites in Si₃N₄. Where we compared them, HSE06's gaps of such cells lay from about 1.5 eV under measured ones (SiO₂ and AlN) to about 1 over (Nb₂O₅), so whether a level near an edge is in a real film's gap isn't settled.", "check_against_measurements": "In HSE06, eleven vertical levels in amorphous oxides were 0.9 eV from measured absorption, photoemission and detrapping energies (root mean square), which misses our bar of 0.6, though an absorption also has the attraction that these leave out. The error in a change was 1.2 eV, against 2.1 for predicting none. HSE06's thermodynamic levels in two silicate glasses failed against redox potentials in melts: under 80% of pairs were in order, and changes were worse than predicting none. A melt compensates each charge and these cells don't, and the errors follow the defect's charge, by about 1 eV for each unit.", "definitions": "A level is the Fermi level at which two relaxed charges are equal in energy, whatever barrier lies between them. A vertical level keeps the atoms of its first charge, and has no attraction between electron and hole. Each method's edges are its own highest filled and lowest empty levels of the same cell with nothing added. They can be tail states, and they and the film's own traps can lie on the miscoordinated atoms that a fast quench leaves. U is the level at which a charge gains an electron less that at which it loses one. It is given only at sites where every carrier is on or beside the defect, so its mean needn't be the difference of the mean levels. A carrier counts as spread if under about half of it lies in a sphere of 15 atoms' volume. So small a cell can't hold a shallow, hydrogen-like state. A state with no unpaired electron is spin-restricted. Each method has its own state of each charge, which is the lowest that it found, except that one with a spread carrier has to be 0.7 eV lower to count, and one with a carrier trapped elsewhere 0.5 eV. Charges that weren't tried can be lower, as the film itself can trap further carriers. A bond is any contact within 0.45 Å of the covalent radii's sum that no third atom bridges at over 80°. Formation energies have the Fermi level at the method's own valence edge, and exchange atoms with solid Br₂ and O₂ molecules. They leave out what the glass itself gained, where undoing the defect shows a gain. An atom's spin or share is that in its Voronoi cell.", "charges_tried": ["+1", "0", "−1"], "site": "4 of 6", "place_angstrom": [7.64, -1.32, 10.39], "bonds_of_the_O_that_was_there_in_r2scan": "Zr at 1.99, Zr at 2.13, Zr at 2.15 Å", "the_host_cells_atoms_by_number_of_bonds_in_r2scan": {"O": {"2": 1, "3": 39, "4": 31, "5": 1}, "Zr": {"5": 1, "6": 10, "7": 18, "8": 6, "9": 1}}, "structure_before_relaxing_made_from_the_r2scan_host": {"lattice_angstrom": [[11.041, -0.107, 0.122], [-0.105, 10.782, 0.028], [0.122, 0.026, 10.953]], "positions_angstrom": {"O1": [5.51, 8.08, 8.32], "O2": [8.86, 9.59, 6.84], "O3": [7.61, 2.28, 3.08], "O4": [1.16, 2.98, 8.62], "O5": [11.15, 0.5, 3.02], "O6": [10.38, 8.75, 3.16], "O7": [1.52, 3.02, 2.98], "O8": [6.47, 6.99, 5.69], "O9": [3.62, 4.67, 4.07], "O10": [1.68, 5.75, 6.64], "O11": [10.13, 2.62, 3.97], "O12": [0.01, 10.02, 5.31], "O13": [8.97, 2.96, 6.81], "O14": [3.44, 6.19, 1.74], "O15": [5.95, 10.81, 1.0], "O16": [10.96, 1.45, 0.61], "O17": [1.36, 7.7, 2.43], "O18": [6.65, 10.37, 7.87], "O19": [3.98, 9.47, 10.57], "O20": [6.3, 4.5, 7.44], "O21": [0.98, 7.93, 10.6], "O22": [0.72, 5.46, 1.34], "O23": [4.55, 5.43, 10.55], "O24": [4.47, 9.23, 6.11], "O25": [5.47, 8.26, 1.84], "O26": [9.02, 11.32, 9.09], "O27": [6.74, 1.75, 6.03], "O28": [7.2, 5.17, 1.77], "O29": [3.93, 6.95, 5.13], "O30": [5.68, 6.32, 3.46], "O31": [2.52, 0.99, 10.52], "O32": [5.76, 2.84, 0.75], "O33": [9.82, 8.29, 8.94], "O34": [1.56, 7.88, 5.03], "O35": [2.75, 9.08, 8.3], "O36": [1.91, 10.08, 1.52], "O37": [4.08, 3.5, 6.29], "O38": [7.22, 4.72, 9.86], "O39": [0.88, 5.55, 4.19], "O40": [8.94, 8.22, 0.98], "O41": [7.56, 8.13, 3.37], "O42": [6.88, 9.59, 5.28], "O43": [6.84, 4.45, 4.73], "O44": [9.06, 0.79, 5.12], "O45": [0.67, 7.89, 7.31], "O46": [8.34, 10.53, 2.71], "O47": [5.5, -0.41, 3.36], "O48": [9.83, 6.15, 10.54], "O49": [5.21, 0.97, 9.47], "O50": [3.99, 3.34, 8.91], "O51": [4.86, 1.91, 4.15], "O52": [9.47, 3.35, 9.7], "O53": [9.57, 6.08, 2.7], "O54": [1.84, 5.56, 9.3], "O55": [7.26, 2.23, 8.6], "O56": [9.19, 7.46, 5.36], "O57": [6.47, 7.07, 10.67], "O58": [8.13, 1.59, 0.54], "O59": [2.18, 0.72, 4.27], "O60": [10.13, 5.5, 7.65], "O61": [3.83, 1.21, 1.72], "O62": [4.37, 0.84, 7.04], "O63": [9.39, 4.86, 4.84], "O64": [3.43, 8.74, 3.34], "O65": [2.5, 3.34, 0.59], "O66": [1.54, 2.87, 5.88], "O67": [10.7, 0.94, 7.19], "O68": [9.55, 3.51, 1.63], "O69": [7.68, 6.7, 8.24], "O70": [0.52, 10.59, 9.18], "O71": [4.08, 5.98, 7.49], "Zr72": [10.72, 9.62, 7.65], "Zr73": [2.8, 7.58, 6.77], "Zr74": [7.3, 9.25, 1.59], "Zr75": [3.0, 2.78, 4.47], "Zr76": [8.45, 4.33, 8.25], "Zr77": [0.15, 6.69, 9.0], "Zr78": [5.44, 2.51, 7.7], "Zr79": [7.26, 0.61, 10.04], "Zr80": [8.38, 7.53, 10.12], "Zr81": [1.66, 1.44, 1.62], "Zr82": [7.89, 3.7, 0.48], "Zr83": [10.78, 4.38, 3.03], "Zr84": [10.85, 1.71, 9.5], "Zr85": [5.32, 11.05, 5.41], "Zr86": [4.04, 9.83, 1.67], "Zr87": [5.87, 1.57, 2.38], "Zr88": [5.1, 5.24, 5.52], "Zr89": [5.41, 8.26, 4.19], "Zr90": [10.85, 6.29, 5.84], "Zr91": [1.23, 9.45, 3.61], "Zr92": [1.96, 9.71, 10.28], "Zr93": [7.88, 6.15, 3.91], "Zr94": [2.4, 4.1, 7.58], "Zr95": [9.0, 9.47, 4.52], "Zr96": [2.4, 5.25, 0.23], "Zr97": [5.48, 6.19, 1.32], "Zr98": [2.59, 6.54, 3.58], "Zr99": [8.26, 3.01, 4.91], "Zr100": [0.26, 1.38, 5.06], "Zr101": [9.49, 1.45, 2.2], "Zr102": [7.15, 8.35, 7.05], "Zr103": [4.1, 2.28, 10.67], "Zr104": [10.69, 7.28, 1.55], "Zr105": [8.44, 0.9, 7.16], "Zr106": [4.62, 9.93, 8.41], "Zr107": [5.67, 6.0, 8.92], "Br108": [7.64, -1.32, 10.39]}}, "gap_in_hse06_ev": 4.98, "gap_in_r2scan_ev": 3.82, "levels": [{"charges": "+1/0", "above_valence_edge_in_hse06_ev": 4.34, "below_conduction_edge_in_hse06_ev": 0.64, "above_valence_edge_in_r2scan_ev": 3.49, "notes_on_hse06": ["Here the spin changes on the atoms beside the Br, and hardly on the Br itself."]}, {"charges": "0/−1", "above_valence_edge_in_hse06_ev": 4.27, "below_conduction_edge_in_hse06_ev": 0.71, "above_valence_edge_in_r2scan_ev": 3.5, "notes_on_hse06": ["Here the spin changes on the atoms beside the Br, and hardly on the Br itself."]}, {"charges": "+1/−1", "above_valence_edge_in_hse06_ev": 4.3, "below_conduction_edge_in_hse06_ev": 0.68, "above_valence_edge_in_r2scan_ev": 3.5}], "vertical_levels": [{"from_charge": "0", "to_charge": "+1", "above_valence_edge_in_hse06_ev": 3.25, "below_conduction_edge_in_hse06_ev": 1.73}], "u_by_charge_in_hse06_ev": {"0": -0.07}, "states_in_hse06": [{"charge": "+1", "unpaired_electrons": 0, "lowest_of_the_charges_tried_at_fermi_levels": "below 4.30 eV", "formation_energy_in_r2scan_ev": 2.06, "correction_included_in_hse06_ev": 0.22, "bonds_of_the_added_Br": "Zr at 2.62, Zr at 2.74, Zr at 2.75, Zr at 2.95, Zr at 3.10 Å", "unpaired_electrons_tried_in_either_method": [0], "starts": {"HSE06": 1, "r²SCAN": 7}, "largest_force_ev_per_angstrom": 0.039, "relaxed_positions_of_atoms_that_moved_over_0.15_angstrom": {"O1": [5.33, 8.08, 8.18], "O2": [8.76, 9.57, 6.99], "O10": [1.49, 5.82, 6.95], "O15": [6.15, 10.88, 1.06], "O18": [6.4, 10.45, 7.39], "O22": [0.93, 5.5, 1.6], "O24": [4.39, 9.21, 5.95], "O26": [8.85, 11.59, 9.19], "O28": [7.36, 5.2, 1.61], "O32": [5.68, 2.6, 0.56], "O33": [9.86, 8.06, 9.01], "O38": [7.58, 4.99, 9.84], "O39": [1.01, 5.56, 4.38], "O40": [8.89, 8.13, 0.78], "O42": [6.9, 9.52, 5.14], "O48": [10.01, 5.92, 10.69], "O52": [9.61, 3.41, 9.56], "O54": [1.87, 5.42, 9.43], "O55": [7.16, 2.45, 8.58], "O58": [8.25, 2.09, 0.63], "O68": [9.99, 3.49, 1.71], "O69": [7.56, 6.8, 8.14], "O70": [0.38, 10.46, 9.26], "Zr73": [2.91, 7.71, 6.7], "Zr77": [0.34, 6.62, 8.89], "Zr79": [7.18, 1.32, 10.27], "Zr80": [8.44, 7.08, 10.03], "Zr82": [8.68, 4.16, 0.41], "Zr83": [10.93, 4.36, 3.26], "Zr102": [7.01, 8.4, 6.97], "Br108": [7.27, -1.27, 9.84]}}, {"charge": "0", "unpaired_electrons": 1, "carriers": "on or beside the defect", "formation_energy_in_r2scan_ev": 5.55, "bonds_of_the_added_Br": "Zr at 2.62, Zr at 2.74, Zr at 2.75, Zr at 2.88, Zr at 3.07 Å", "atoms_with_most_spin": [{"atom": "Zr79", "spin": 0.24, "from_the_added_atom_angstrom": 2.6, "bonds": "O at 1.94, O at 2.10, O at 2.18, O at 2.20, O at 2.22, O at 2.36, Br at 2.62 Å"}, {"atom": "Zr74", "spin": 0.23, "from_the_added_atom_angstrom": 2.8, "bonds": "O at 1.98, O at 2.02, O at 2.10, O at 2.13, O at 2.17, Br at 2.75 Å"}, {"atom": "Zr101", "spin": 0.11, "from_the_added_atom_angstrom": 4.9, "bonds": "O at 2.06, O at 2.11, O at 2.12, O at 2.15, O at 2.15, O at 2.24, O at 2.27 Å"}], "unpaired_electrons_tried_in_either_method": [1], "starts": {"HSE06": 1, "r²SCAN": 13}, "largest_force_ev_per_angstrom": 0.017, "relaxed_positions_of_atoms_that_moved_over_0.15_angstrom": {"O1": [5.29, 8.07, 8.14], "O2": [8.75, 9.57, 6.99], "O10": [1.48, 5.82, 6.95], "O15": [6.09, 10.91, 1.08], "O18": [6.39, 10.44, 7.37], "O22": [0.95, 5.51, 1.59], "O24": [4.36, 9.22, 5.92], "O26": [8.9, 11.6, 9.2], "O28": [7.39, 5.27, 1.65], "O32": [5.64, 2.64, 0.62], "O33": [9.87, 8.07, 8.98], "O38": [7.62, 5.01, 9.87], "O39": [1.01, 5.58, 4.36], "O40": [8.91, 8.16, 0.76], "O42": [6.89, 9.5, 5.14], "O48": [10.04, 5.96, 10.67], "O52": [9.66, 3.43, 9.57], "O54": [1.89, 5.45, 9.42], "O55": [7.21, 2.42, 8.59], "O58": [8.22, 2.26, 0.64], "O59": [2.1, 0.69, 4.41], "O68": [10.07, 3.47, 1.68], "O69": [7.55, 6.8, 8.13], "O70": [0.41, 10.46, 9.23], "Zr73": [2.93, 7.73, 6.69], "Zr74": [7.46, 9.3, 1.58], "Zr77": [0.35, 6.63, 8.86], "Zr79": [7.24, 1.28, 10.36], "Zr80": [8.45, 7.11, 10.02], "Zr82": [8.74, 4.24, 0.44], "Zr83": [10.94, 4.33, 3.25], "Zr102": [7.0, 8.39, 6.97], "Br108": [7.23, -1.27, 9.8]}}, {"charge": "−1", "unpaired_electrons": 0, "carriers": "on or beside the defect", "lowest_of_the_charges_tried_at_fermi_levels": "above 4.30 eV", "formation_energy_in_r2scan_ev": 9.05, "correction_included_in_hse06_ev": -0.1, "bonds_of_the_added_Br": "Zr at 2.62, Zr at 2.72, Zr at 2.73, Zr at 2.87, Zr at 3.10 Å", "other_minima": [{"uncorrected_energy_over_this_in_hse06_ev": -0.09, "unpaired_electrons": 0, "carriers": "some trapped elsewhere in the film"}, {"uncorrected_energy_over_this_in_hse06_ev": 0.05, "unpaired_electrons": 2, "carriers": "some trapped elsewhere in the film"}], "unpaired_electrons_tried_in_either_method": [0, 2], "starts": {"HSE06": 3, "r²SCAN": 17}, "largest_force_ev_per_angstrom": 0.019, "relaxed_positions_of_atoms_that_moved_over_0.15_angstrom": {"O1": [5.31, 8.08, 8.13], "O2": [8.74, 9.61, 7.02], "O3": [7.6, 2.14, 3.13], "O10": [1.46, 5.81, 6.93], "O11": [10.17, 2.66, 4.22], "O15": [6.0, 10.91, 1.1], "O16": [10.93, 1.21, 0.5], "O18": [6.39, 10.43, 7.37], "O22": [0.92, 5.5, 1.54], "O24": [4.35, 9.23, 5.91], "O26": [8.91, 11.64, 9.2], "O32": [5.58, 2.66, 0.69], "O33": [9.88, 8.08, 8.95], "O38": [7.71, 5.05, 9.96], "O39": [0.96, 5.61, 4.31], "O40": [8.91, 8.14, 0.77], "O42": [6.89, 9.49, 5.14], "O45": [0.81, 8.02, 7.34], "O46": [8.41, 10.47, 2.88], "O48": [10.09, 6.01, 10.64], "O52": [9.73, 3.46, 9.63], "O53": [9.59, 5.83, 2.43], "O54": [1.9, 5.47, 9.4], "O55": [7.22, 2.44, 8.64], "O56": [9.28, 7.56, 5.46], "O58": [8.15, 2.46, 0.64], "O68": [10.16, 3.32, 1.68], "O69": [7.55, 6.8, 8.15], "O70": [0.44, 10.45, 9.18], "Zr73": [2.93, 7.75, 6.69], "Zr74": [7.48, 9.35, 1.56], "Zr77": [0.35, 6.64, 8.83], "Zr79": [7.26, 1.3, 10.44], "Zr80": [8.45, 7.14, 10.0], "Zr82": [8.86, 4.36, 0.57], "Zr83": [10.94, 4.29, 3.24], "Zr87": [5.76, 1.64, 2.45], "Zr93": [7.85, 6.06, 3.7], "Zr101": [9.35, 1.31, 1.94], "Zr102": [7.03, 8.38, 6.96], "Zr106": [4.66, 10.04, 8.51], "Br108": [7.26, -1.24, 9.8]}}]}